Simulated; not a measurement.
{"series": "Ions by the loss of H from MH, in the gas", "what_changes": "the central atom, M", "about": "These values are gathered from the members' own records, and the series may have further members that aren't given here. A pair of members is compared in the methods that have both. The methods disagree on it if two put it in opposite orders, each by more than any stated margin, and it's otherwise too close to tell if one is within that margin. Signs are counted likewise. A percentage is null where the mean size is within the margin. Agreement between methods doesn't show that they're right.", "quantities": [{"quantity": "the threshold at 0 K of dissociative attachment, with the electron on what is lost, in eV", "methods_and_checks": ["A threshold is the least energy that an electron has to bring for the parts at rest, with no barrier or resonance calculated, and a negative one means that the step gives out energy. Single points in PySCF, in a triple-zeta basis with diffuse functions (quadruple zeta for CCSD(T)), on ωB97X-D3(BJ) structures, with a shared spin–orbit shift and, unless the value is vertical, zero-point energy. A member may never have been made. Each ion has the lowest form that any start reached. Other isomers weren't searched for, and may lie lower. Thresholds of attachment aren't checked against measurements."], "members": [{"member": "e⁻ + LiH → Li + H⁻", "ωB97M-V": 1.74, "PBE0-D3(BJ)": 1.58, "r²SCAN-D4": 1.6, "B2GP-PLYP-D3(BJ)": 1.75, "CCSD(T)": 1.67}, {"member": "e⁻ + MgH → Mg + H⁻", "ωB97M-V": 0.39, "PBE0-D3(BJ)": 0.73, "r²SCAN-D4": 0.85, "B2GP-PLYP-D3(BJ)": 0.72, "CCSD(T)": 0.54}, {"member": "e⁻ + CaH → Ca + H⁻", "ωB97M-V": 0.91, "PBE0-D3(BJ)": 1.2, "r²SCAN-D4": 1.38, "B2GP-PLYP-D3(BJ)": 1.05, "CCSD(T)": 0.92}, {"member": "e⁻ + SrH → Sr + H⁻", "ωB97M-V": 0.88, "PBE0-D3(BJ)": 1.17, "r²SCAN-D4": 1.33, "B2GP-PLYP-D3(BJ)": 1.08, "CCSD(T)": 0.9}, {"member": "e⁻ + BaH → Ba + H⁻", "ωB97M-V": 1.22, "PBE0-D3(BJ)": 1.55, "r²SCAN-D4": 1.74, "B2GP-PLYP-D3(BJ)": 1.39, "CCSD(T)": 1.24}, {"member": "e⁻ + ScH → Sc + H⁻", "note": "The methods disagree on the spin of ScH: the triplet is lower in PBE0-D3(BJ) and r²SCAN-D4, by up to 0.02 eV. The relaxed ScH is taken as the singlet in every method. In ωB97M-V, ScH is a mixture of spins (⟨S²⟩ is 0.34, against 0.00 for a pure singlet), and no energy is corrected for that.", "ωB97M-V": 1.52, "PBE0-D3(BJ)": 1.72, "r²SCAN-D4": 1.89, "B2GP-PLYP-D3(BJ)": 1.61, "CCSD(T)": 1.54}, {"member": "e⁻ + YH → Y + H⁻", "note": "One determinant may give only part of the spin–orbit lowering of the free Y, so thresholds that produce it may be too high.", "ωB97M-V": 2.03, "PBE0-D3(BJ)": 2.05, "r²SCAN-D4": 1.82, "B2GP-PLYP-D3(BJ)": 2.23, "CCSD(T)": 2.13}, {"member": "e⁻ + LaH → La + H⁻", "note": "The spin–orbit shift, which is only rough for a transition metal's ions, is 0.11 eV for this value. In ωB97M-V, LaH is a mixture of spins (⟨S²⟩ is 0.30, against 0.00 for a pure singlet), and no energy is corrected for that. Its own record has more doubts.", "ωB97M-V": 1.93, "PBE0-D3(BJ)": 2.02, "r²SCAN-D4": 1.95, "B2GP-PLYP-D3(BJ)": 2.08, "CCSD(T)": 1.89}, {"member": "e⁻ + LuH → Lu + H⁻", "note": "The spin–orbit shift, which is only rough for a transition metal's ions, is 0.11 eV for this value. One determinant may give only part of the spin–orbit lowering of the free Lu, so thresholds that produce it may be too high.", "ωB97M-V": 2.38, "PBE0-D3(BJ)": 2.37, "r²SCAN-D4": 2.23, "B2GP-PLYP-D3(BJ)": 2.56, "CCSD(T)": 2.44}, {"member": "e⁻ + TiH → Ti + H⁻", "note": "The methods disagree on the spin of Ti: the quintet is lower in r²SCAN-D4, by up to 0.37 eV. The relaxed Ti is taken as the triplet in every method.", "ωB97M-V": 1.51, "PBE0-D3(BJ)": 1.97, "r²SCAN-D4": 2.31, "B2GP-PLYP-D3(BJ)": 1.59, "CCSD(T)": 1.38}, {"member": "e⁻ + ZrH → Zr + H⁻", "note": "The doublet of ZrH lies too close to its quartet to be sure of its spin. One determinant may give only part of the spin–orbit lowering of the free Zr, so thresholds that produce it may be too high.", "ωB97M-V": 1.74, "PBE0-D3(BJ)": 2.23, "r²SCAN-D4": 2.21, "B2GP-PLYP-D3(BJ)": 1.88, "CCSD(T)": 1.63}, {"member": "e⁻ + HfH → Hf + H⁻", "note": "One determinant may give only part of the spin–orbit lowering of the free Hf, so thresholds that produce it may be too high.", "ωB97M-V": 1.99, "PBE0-D3(BJ)": 2.07, "r²SCAN-D4": 2.13, "B2GP-PLYP-D3(BJ)": 2.14, "CCSD(T)": 2.08}, {"member": "e⁻ + VH → V + H⁻", "note": "The methods disagree on the spin of V: the sextet is lower in PBE0-D3(BJ) and r²SCAN-D4, by up to 0.53 eV. The relaxed V is taken as the quartet in every method.", "ωB97M-V": 1.73, "PBE0-D3(BJ)": 2.25, "r²SCAN-D4": 2.38, "B2GP-PLYP-D3(BJ)": 1.78, "CCSD(T)": 1.63}, {"member": "e⁻ + NbH → Nb + H⁻", "ωB97M-V": 1.9, "PBE0-D3(BJ)": 1.96, "r²SCAN-D4": 1.92, "B2GP-PLYP-D3(BJ)": 2.15, "CCSD(T)": 1.97}, {"member": "e⁻ + TaH → Ta + H⁻", "note": "The methods disagree on the spin of TaH: the quintet is lower in PBE0-D3(BJ) and r²SCAN-D4, by up to 0.21 eV. The relaxed TaH is taken as the triplet in every method. One determinant may give only part of the spin–orbit lowering of the free Ta, so thresholds that produce it may be too high.", "ωB97M-V": 1.57, "PBE0-D3(BJ)": 1.73, "r²SCAN-D4": 1.94, "B2GP-PLYP-D3(BJ)": 1.77, "CCSD(T)": 1.63}, {"member": "e⁻ + CrH → Cr + H⁻", "ωB97M-V": 1.49, "PBE0-D3(BJ)": 1.48, "r²SCAN-D4": 1.47, "B2GP-PLYP-D3(BJ)": 1.62, "CCSD(T)": 1.5}, {"member": "e⁻ + MoH → Mo + H⁻", "ωB97M-V": 1.6, "PBE0-D3(BJ)": 1.67, "r²SCAN-D4": 1.62, "B2GP-PLYP-D3(BJ)": 1.81, "CCSD(T)": 1.6}, {"member": "e⁻ + WH → W + H⁻", "note": "The quintet of W lies too close to its septet to be sure of its spin.", "ωB97M-V": 2.11, "PBE0-D3(BJ)": 2.17, "r²SCAN-D4": 2.12, "B2GP-PLYP-D3(BJ)": 2.34, "CCSD(T)": 2.08}, {"member": "e⁻ + MnH → Mn + H⁻", "note": "The methods disagree on the spin of MnH: the quintet is lower in ωB97M-V, by up to 0.09 eV. The relaxed MnH is taken as the septet in every method.", "ωB97M-V": 0.68, "PBE0-D3(BJ)": 1.17, "r²SCAN-D4": 1.35, "B2GP-PLYP-D3(BJ)": 0.93, "CCSD(T)": 0.84}, {"member": "e⁻ + ReH → Re + H⁻", "ωB97M-V": 1.34, "PBE0-D3(BJ)": 1.59, "r²SCAN-D4": 1.65, "B2GP-PLYP-D3(BJ)": 1.53, "CCSD(T)": 1.29}, {"member": "e⁻ + FeH → Fe + H⁻", "note": "In the reference determinant of CCSD(T), FeH is a mixture of spins (⟨S²⟩ is 4.38, against 3.75 for a pure quartet), which makes CCSD(T) and B2GP-PLYP-D3(BJ) less sure.", "ωB97M-V": 1.3, "PBE0-D3(BJ)": 1.43, "r²SCAN-D4": 1.63, "B2GP-PLYP-D3(BJ)": 1.01, "CCSD(T)": 1.05}, {"member": "e⁻ + RuH → Ru + H⁻", "note": "One determinant may give only part of the spin–orbit lowering of the free Ru, so thresholds that produce it may be too high.", "ωB97M-V": 1.97, "PBE0-D3(BJ)": 1.98, "r²SCAN-D4": 2.03, "B2GP-PLYP-D3(BJ)": 2.02, "CCSD(T)": 1.91}, {"member": "e⁻ + OsH → Os + H⁻", "ωB97M-V": 1.82, "PBE0-D3(BJ)": 2.06, "r²SCAN-D4": 2.09, "B2GP-PLYP-D3(BJ)": 2.0, "CCSD(T)": 1.77}, {"member": "e⁻ + CoH → Co + H⁻", "note": "In the reference determinant of CCSD(T), CoH is a mixture of spins (⟨S²⟩ is 2.36, against 2.00 for a pure triplet), which makes CCSD(T) and B2GP-PLYP-D3(BJ) less sure. In B2GP-PLYP-D3(BJ), CoH slid away from the electronic state that it started in.", "ωB97M-V": 2.07, "PBE0-D3(BJ)": 1.91, "r²SCAN-D4": 1.94, "B2GP-PLYP-D3(BJ)": 1.34, "CCSD(T)": 1.98}, {"member": "e⁻ + RhH → Rh + H⁻", "note": "The doublet of Rh lies too close to its quartet to be sure of its spin. One determinant may give only part of the spin–orbit lowering of the free Rh, so thresholds that produce it may be too high.", "ωB97M-V": 2.22, "PBE0-D3(BJ)": 2.22, "r²SCAN-D4": 2.27, "B2GP-PLYP-D3(BJ)": 2.25, "CCSD(T)": 2.16}, {"member": "e⁻ + IrH → Ir + H⁻", "note": "The spin–orbit shift, which is only rough for a transition metal's ions, is 0.21 eV for this value.", "ωB97M-V": 2.27, "PBE0-D3(BJ)": 2.38, "r²SCAN-D4": 2.45, "B2GP-PLYP-D3(BJ)": 2.44, "CCSD(T)": 2.34}, {"member": "e⁻ + NiH → Ni + H⁻", "note": "The double hybrid lies 0.67 eV outside the other functionals' range for this value. Either side may be wrong, as where one determinant describes a species badly. In the reference determinant of B2GP-PLYP-D3(BJ), NiH is a mixture of spins (⟨S²⟩ is 1.41, against 0.75 for a pure doublet), which makes B2GP-PLYP-D3(BJ) less sure. Its own record has more doubts.", "ωB97M-V": 2.2, "PBE0-D3(BJ)": 2.1, "r²SCAN-D4": 2.12, "B2GP-PLYP-D3(BJ)": 1.43, "CCSD(T)": 2.16}, {"member": "e⁻ + PdH → Pd + H⁻", "ωB97M-V": 1.38, "PBE0-D3(BJ)": 1.72, "r²SCAN-D4": 1.96, "B2GP-PLYP-D3(BJ)": 1.64, "CCSD(T)": 1.62}, {"member": "e⁻ + PtH → Pt + H⁻", "note": "The singlet of Pt lies too close to its triplet to be sure of its spin.", "ωB97M-V": 2.67, "PBE0-D3(BJ)": 2.8, "r²SCAN-D4": 2.86, "B2GP-PLYP-D3(BJ)": 2.87, "CCSD(T)": 2.76}, {"member": "e⁻ + CuH → Cu + H⁻", "ωB97M-V": 2.0, "PBE0-D3(BJ)": 1.97, "r²SCAN-D4": 2.12, "B2GP-PLYP-D3(BJ)": 2.08, "CCSD(T)": 2.02}, {"member": "e⁻ + AgH → Ag + H⁻", "ωB97M-V": 1.61, "PBE0-D3(BJ)": 1.58, "r²SCAN-D4": 1.65, "B2GP-PLYP-D3(BJ)": 1.65, "CCSD(T)": 1.57}, {"member": "e⁻ + AuH → Au + H⁻", "ωB97M-V": 2.19, "PBE0-D3(BJ)": 2.36, "r²SCAN-D4": 2.55, "B2GP-PLYP-D3(BJ)": 2.44, "CCSD(T)": 2.38}, {"member": "e⁻ + ZnH → Zn + H⁻", "ωB97M-V": 0.14, "PBE0-D3(BJ)": 0.33, "r²SCAN-D4": 0.41, "B2GP-PLYP-D3(BJ)": 0.31, "CCSD(T)": 0.12}, {"member": "e⁻ + CdH → Cd + H⁻", "ωB97M-V": 0.06, "PBE0-D3(BJ)": 0.18, "r²SCAN-D4": 0.24, "B2GP-PLYP-D3(BJ)": 0.11, "CCSD(T)": -0.06}, {"member": "e⁻ + BH → B + H⁻", "ωB97M-V": 2.78, "PBE0-D3(BJ)": 2.76, "r²SCAN-D4": 2.61, "B2GP-PLYP-D3(BJ)": 2.89, "CCSD(T)": 2.78}, {"member": "e⁻ + AlH → Al + H⁻", "ωB97M-V": 2.35, "PBE0-D3(BJ)": 2.3, "r²SCAN-D4": 2.22, "B2GP-PLYP-D3(BJ)": 2.45, "CCSD(T)": 2.34}, {"member": "e⁻ + GaH → Ga + H⁻", "ωB97M-V": 2.03, "PBE0-D3(BJ)": 2.1, "r²SCAN-D4": 2.06, "B2GP-PLYP-D3(BJ)": 2.21, "CCSD(T)": 2.08}, {"member": "e⁻ + InH → In + H⁻", "ωB97M-V": 1.72, "PBE0-D3(BJ)": 1.78, "r²SCAN-D4": 1.74, "B2GP-PLYP-D3(BJ)": 1.86, "CCSD(T)": 1.74}, {"member": "e⁻ + CH → C + H⁻", "ωB97M-V": 2.7, "PBE0-D3(BJ)": 2.83, "r²SCAN-D4": 2.66, "B2GP-PLYP-D3(BJ)": 2.85, "CCSD(T)": 2.7}, {"member": "e⁻ + SiH → Si + H⁻", "ωB97M-V": 2.33, "PBE0-D3(BJ)": 2.39, "r²SCAN-D4": 2.32, "B2GP-PLYP-D3(BJ)": 2.48, "CCSD(T)": 2.33}, {"member": "e⁻ + GeH → Ge + H⁻", "note": "One determinant may give only part of the spin–orbit lowering of the free Ge, so thresholds that produce it may be too high.", "ωB97M-V": 2.04, "PBE0-D3(BJ)": 2.15, "r²SCAN-D4": 2.13, "B2GP-PLYP-D3(BJ)": 2.23, "CCSD(T)": 2.07}, {"member": "e⁻ + SnH → Sn + H⁻", "note": "One determinant may give only part of the spin–orbit lowering of the free Sn, so thresholds that produce it may be too high.", "ωB97M-V": 1.79, "PBE0-D3(BJ)": 1.88, "r²SCAN-D4": 1.85, "B2GP-PLYP-D3(BJ)": 1.94, "CCSD(T)": 1.79}, {"member": "e⁻ + PbH → Pb + H⁻", "note": "One determinant may give only part of the spin–orbit lowering of the free Pb, so thresholds that produce it may be too high.", "ωB97M-V": 1.22, "PBE0-D3(BJ)": 1.32, "r²SCAN-D4": 1.27, "B2GP-PLYP-D3(BJ)": 1.36, "CCSD(T)": 1.22}, {"member": "e⁻ + NH → N + H⁻", "ωB97M-V": 2.69, "PBE0-D3(BJ)": 2.89, "r²SCAN-D4": 2.75, "B2GP-PLYP-D3(BJ)": 2.84, "CCSD(T)": 2.61}, {"member": "e⁻ + PH → P + H⁻", "ωB97M-V": 2.34, "PBE0-D3(BJ)": 2.47, "r²SCAN-D4": 2.43, "B2GP-PLYP-D3(BJ)": 2.48, "CCSD(T)": 2.26}, {"member": "e⁻ + AsH → As + H⁻", "ωB97M-V": 2.01, "PBE0-D3(BJ)": 2.15, "r²SCAN-D4": 2.15, "B2GP-PLYP-D3(BJ)": 2.17, "CCSD(T)": 1.96}, {"member": "e⁻ + SbH → Sb + H⁻", "ωB97M-V": 1.76, "PBE0-D3(BJ)": 1.88, "r²SCAN-D4": 1.85, "B2GP-PLYP-D3(BJ)": 1.9, "CCSD(T)": 1.69}, {"member": "e⁻ + BiH → Bi + H⁻", "ωB97M-V": 1.48, "PBE0-D3(BJ)": 1.6, "r²SCAN-D4": 1.54, "B2GP-PLYP-D3(BJ)": 1.61, "CCSD(T)": 1.39}, {"member": "e⁻ + OH → O + H⁻", "ωB97M-V": 3.62, "PBE0-D3(BJ)": 3.73, "r²SCAN-D4": 3.75, "B2GP-PLYP-D3(BJ)": 3.76, "CCSD(T)": 3.62}, {"member": "e⁻ + SH → S + H⁻", "ωB97M-V": 2.91, "PBE0-D3(BJ)": 3.02, "r²SCAN-D4": 3.0, "B2GP-PLYP-D3(BJ)": 3.02, "CCSD(T)": 2.87}, {"member": "e⁻ + SeH → Se + H⁻", "ωB97M-V": 2.43, "PBE0-D3(BJ)": 2.59, "r²SCAN-D4": 2.58, "B2GP-PLYP-D3(BJ)": 2.6, "CCSD(T)": 2.44}, {"member": "e⁻ + TeH → Te + H⁻", "ωB97M-V": 1.97, "PBE0-D3(BJ)": 2.13, "r²SCAN-D4": 2.07, "B2GP-PLYP-D3(BJ)": 2.13, "CCSD(T)": 1.97}, {"member": "e⁻ + HF → F + H⁻", "ωB97M-V": 4.98, "PBE0-D3(BJ)": 5.04, "r²SCAN-D4": 5.0, "B2GP-PLYP-D3(BJ)": 5.17, "CCSD(T)": 5.08}, {"member": "e⁻ + HCl → Cl + H⁻", "ωB97M-V": 3.63, "PBE0-D3(BJ)": 3.72, "r²SCAN-D4": 3.67, "B2GP-PLYP-D3(BJ)": 3.75, "CCSD(T)": 3.64}, {"member": "e⁻ + HBr → Br + H⁻", "ωB97M-V": 2.86, "PBE0-D3(BJ)": 3.03, "r²SCAN-D4": 3.01, "B2GP-PLYP-D3(BJ)": 3.05, "CCSD(T)": 2.94}, {"member": "e⁻ + HI → I + H⁻", "ωB97M-V": 2.16, "PBE0-D3(BJ)": 2.35, "r²SCAN-D4": 2.3, "B2GP-PLYP-D3(BJ)": 2.36, "CCSD(T)": 2.24}], "agreement": {"margin": 0.05, "all methods": {"on_each_member's_sign": {"agree": 55, "disagree": 1}, "on_each_pair's_order": {"agree": 1223, "disagree": 195, "too_close_to_tell": 122}}, "PBE0-D3(BJ) against ωB97M-V": {"on_each_member's_sign": {"agree": 56, "disagree": 0}, "on_each_pair's_order": {"agree": 1339, "disagree": 65, "too_close_to_tell": 136}, "mean_difference": 0.133, "mean_absolute_difference_as_percent_of_the_mean_size": 7.9, "mean_absolute_difference_in_changes_between_members_as_percent_of_their_mean_size": 18.6}, "r²SCAN-D4 against ωB97M-V": {"on_each_member's_sign": {"agree": 56, "disagree": 0}, "on_each_pair's_order": {"agree": 1285, "disagree": 118, "too_close_to_tell": 137}, "mean_difference": 0.157, "mean_absolute_difference_as_percent_of_the_mean_size": 10.1, "mean_absolute_difference_in_changes_between_members_as_percent_of_their_mean_size": 28.6}, "B2GP-PLYP-D3(BJ) against ωB97M-V": {"on_each_member's_sign": {"agree": 56, "disagree": 0}, "on_each_pair's_order": {"agree": 1372, "disagree": 58, "too_close_to_tell": 110}, "mean_difference": 0.113, "mean_absolute_difference_as_percent_of_the_mean_size": 9.2, "mean_absolute_difference_in_changes_between_members_as_percent_of_their_mean_size": 16.2}, "CCSD(T) against ωB97M-V": {"on_each_member's_sign": {"agree": 55, "disagree": 1}, "on_each_pair's_order": {"agree": 1418, "disagree": 11, "too_close_to_tell": 111}, "mean_difference": 0.00143, "mean_absolute_difference_as_percent_of_the_mean_size": 3.2, "mean_absolute_difference_in_changes_between_members_as_percent_of_their_mean_size": 10.7}}}, {"quantity": "the threshold at 0 K of dissociative ionisation, in eV", "methods_and_checks": ["A threshold is the least energy that an electron has to bring for the parts at rest, with no barrier or resonance calculated, and a negative one means that the step gives out energy. Single points in PySCF, in a triple-zeta basis with diffuse functions (quadruple zeta for CCSD(T)), on ωB97X-D3(BJ) structures, with a shared spin–orbit shift and, unless the value is vertical, zero-point energy. A member may never have been made. Each ion has the lowest form that any start reached. Other isomers weren't searched for, and may lie lower. The check that follows covers only the members that are marked as within it. On 16 measured thresholds of dissociative ionisation (of halomethanes, three hydrides and three carbonyls), ωB97M-V is off by a mean of 0.25 eV (2.1%), which passes the limit of 3% that was set beforehand, as do its trends."], "members": [{"member": "e⁻ + LiH → Li⁺ + H + 2 e⁻", "ωB97M-V": 7.85, "PBE0-D3(BJ)": 7.73, "r²SCAN-D4": 7.67, "B2GP-PLYP-D3(BJ)": 7.72, "CCSD(T)": 7.77}, {"member": "e⁻ + MgH → Mg⁺ + H + 2 e⁻", "ωB97M-V": 8.85, "PBE0-D3(BJ)": 8.88, "r²SCAN-D4": 8.9, "B2GP-PLYP-D3(BJ)": 8.77, "CCSD(T)": 8.88}, {"member": "e⁻ + CaH → Ca⁺ + H + 2 e⁻", "ωB97M-V": 7.82, "PBE0-D3(BJ)": 7.81, "r²SCAN-D4": 7.88, "B2GP-PLYP-D3(BJ)": 7.58, "CCSD(T)": 7.76}, {"member": "e⁻ + SrH → Sr⁺ + H + 2 e⁻", "ωB97M-V": 7.41, "PBE0-D3(BJ)": 7.38, "r²SCAN-D4": 7.44, "B2GP-PLYP-D3(BJ)": 7.23, "CCSD(T)": 7.31}, {"member": "e⁻ + BaH → Ba⁺ + H + 2 e⁻", "ωB97M-V": 7.24, "PBE0-D3(BJ)": 7.26, "r²SCAN-D4": 7.34, "B2GP-PLYP-D3(BJ)": 7.04, "CCSD(T)": 7.15}, {"member": "e⁻ + ScH → Sc⁺ + H + 2 e⁻", "note": "The methods disagree on the spin of ScH: the triplet is lower in PBE0-D3(BJ) and r²SCAN-D4, by up to 0.02 eV. The relaxed ScH is taken as the singlet in every method. In ωB97M-V, ScH is a mixture of spins (⟨S²⟩ is 0.34, against 0.00 for a pure singlet), and no energy is corrected for that. Its own record has more doubts.", "ωB97M-V": 8.75, "PBE0-D3(BJ)": 8.64, "r²SCAN-D4": 8.69, "B2GP-PLYP-D3(BJ)": 8.59, "CCSD(T)": 8.82}, {"member": "e⁻ + YH → Y⁺ + H + 2 e⁻", "note": "The methods disagree on the spin of Y⁺: the triplet is lower in PBE0-D3(BJ) and r²SCAN-D4, by up to 0.10 eV. The relaxed Y⁺ is taken as the singlet in every method. In ωB97M-V, Y⁺ is a mixture of spins (⟨S²⟩ is 0.51, against 0.00 for a pure singlet), and no energy is corrected for that.", "ωB97M-V": 8.97, "PBE0-D3(BJ)": 8.88, "r²SCAN-D4": 8.66, "B2GP-PLYP-D3(BJ)": 8.86, "CCSD(T)": 8.96}, {"member": "e⁻ + LaH → La⁺ + H + 2 e⁻", "note": "In ωB97M-V, LaH is a mixture of spins (⟨S²⟩ is 0.30, against 0.00 for a pure singlet), and no energy is corrected for that. One determinant may give only part of the spin–orbit lowering of the free La⁺, so thresholds that produce it may be too high.", "ωB97M-V": 8.19, "PBE0-D3(BJ)": 8.11, "r²SCAN-D4": 8.16, "B2GP-PLYP-D3(BJ)": 8.18, "CCSD(T)": 8.29}, {"member": "e⁻ + LuH → Lu⁺ + H + 2 e⁻", "ωB97M-V": 8.42, "PBE0-D3(BJ)": 8.5, "r²SCAN-D4": 8.79, "B2GP-PLYP-D3(BJ)": 8.22, "CCSD(T)": 8.36}, {"member": "e⁻ + TiH → Ti⁺ + H + 2 e⁻", "ωB97M-V": 8.87, "PBE0-D3(BJ)": 8.97, "r²SCAN-D4": 9.1, "B2GP-PLYP-D3(BJ)": 8.92, "CCSD(T)": 9.19}, {"member": "e⁻ + ZrH → Zr⁺ + H + 2 e⁻", "note": "The doublet of ZrH lies too close to its quartet to be sure of its spin. One determinant may give only part of the spin–orbit lowering of the free Zr⁺, so thresholds that produce it may be too high.", "ωB97M-V": 9.06, "PBE0-D3(BJ)": 9.13, "r²SCAN-D4": 9.25, "B2GP-PLYP-D3(BJ)": 8.9, "CCSD(T)": 8.98}, {"member": "e⁻ + HfH → Hf⁺ + H + 2 e⁻", "note": "The spin–orbit shift, which is only rough for a transition metal's ions, is 0.11 eV for this value. In ωB97M-V, Hf⁺ is a mixture of spins (⟨S²⟩ is 0.91, against 0.75 for a pure doublet), and no energy is corrected for that. Its own record has more doubts.", "ωB97M-V": 9.21, "PBE0-D3(BJ)": 9.23, "r²SCAN-D4": 9.35, "B2GP-PLYP-D3(BJ)": 9.14, "CCSD(T)": 9.23}, {"member": "e⁻ + VH → V⁺ + H + 2 e⁻", "ωB97M-V": 9.11, "PBE0-D3(BJ)": 9.2, "r²SCAN-D4": 9.44, "B2GP-PLYP-D3(BJ)": 8.96, "CCSD(T)": 9.21}, {"member": "e⁻ + NbH → Nb⁺ + H + 2 e⁻", "note": "One determinant may give only part of the spin–orbit lowering of the free Nb⁺, so thresholds that produce it may be too high.", "ωB97M-V": 9.25, "PBE0-D3(BJ)": 9.42, "r²SCAN-D4": 9.67, "B2GP-PLYP-D3(BJ)": 9.32, "CCSD(T)": 9.45}, {"member": "e⁻ + TaH → Ta⁺ + H + 2 e⁻", "note": "The methods disagree on the spin of TaH: the quintet is lower in PBE0-D3(BJ) and r²SCAN-D4, by up to 0.21 eV. The relaxed TaH is taken as the triplet in every method. The spin–orbit shift, which is only rough for a transition metal's ions, is 0.16 eV for this value. Its own record has more doubts.", "ωB97M-V": 10.05, "PBE0-D3(BJ)": 9.71, "r²SCAN-D4": 9.87, "B2GP-PLYP-D3(BJ)": 9.89, "CCSD(T)": 9.99}, {"member": "e⁻ + CrH → Cr⁺ + H + 2 e⁻", "ωB97M-V": 9.02, "PBE0-D3(BJ)": 9.13, "r²SCAN-D4": 9.52, "B2GP-PLYP-D3(BJ)": 8.89, "CCSD(T)": 9.0}, {"member": "e⁻ + MoH → Mo⁺ + H + 2 e⁻", "ωB97M-V": 9.28, "PBE0-D3(BJ)": 9.45, "r²SCAN-D4": 9.78, "B2GP-PLYP-D3(BJ)": 9.29, "CCSD(T)": 9.41}, {"member": "e⁻ + WH → W⁺ + H + 2 e⁻", "note": "The spin–orbit shift, which is only rough for a transition metal's ions, is 0.26 eV for this value.", "ωB97M-V": 10.45, "PBE0-D3(BJ)": 10.57, "r²SCAN-D4": 10.72, "B2GP-PLYP-D3(BJ)": 10.38, "CCSD(T)": 10.44}, {"member": "e⁻ + MnH → Mn⁺ + H + 2 e⁻", "note": "The methods disagree on the spin of MnH: the quintet is lower in ωB97M-V, by up to 0.09 eV. The relaxed MnH is taken as the septet in every method.", "ωB97M-V": 9.01, "PBE0-D3(BJ)": 8.88, "r²SCAN-D4": 8.99, "B2GP-PLYP-D3(BJ)": 8.8, "CCSD(T)": 8.97}, {"member": "e⁻ + ReH → Re⁺ + H + 2 e⁻", "ωB97M-V": 10.06, "PBE0-D3(BJ)": 9.68, "r²SCAN-D4": 9.68, "B2GP-PLYP-D3(BJ)": 9.87, "CCSD(T)": 9.73}, {"member": "e⁻ + FeH → Fe⁺ + H + 2 e⁻", "note": "The methods disagree on the spin of Fe⁺: the quartet is lower in ωB97M-V, by up to 0.13 eV. The relaxed Fe⁺ is taken as the sextet in every method. ωB97M-V is 0.48 eV from CCSD(T) for this value, so the main value is unsure. Its own record has more doubts.", "ωB97M-V": 10.13, "PBE0-D3(BJ)": 9.67, "r²SCAN-D4": 10.04, "B2GP-PLYP-D3(BJ)": 9.31, "CCSD(T)": 9.65}, {"member": "e⁻ + RuH → Ru⁺ + H + 2 e⁻", "note": "The spin–orbit shift, which is only rough for a transition metal's ions, is 0.16 eV for this value. One determinant may give only part of the spin–orbit lowering of the free Ru⁺, so thresholds that produce it may be too high.", "ωB97M-V": 9.62, "PBE0-D3(BJ)": 9.87, "r²SCAN-D4": 10.22, "B2GP-PLYP-D3(BJ)": 9.68, "CCSD(T)": 9.84}, {"member": "e⁻ + OsH → Os⁺ + H + 2 e⁻", "ωB97M-V": 11.13, "PBE0-D3(BJ)": 10.82, "r²SCAN-D4": 11.0, "B2GP-PLYP-D3(BJ)": 10.91, "CCSD(T)": 10.83}, {"member": "e⁻ + CoH → Co⁺ + H + 2 e⁻", "note": "The double hybrid lies 0.82 eV outside the other functionals' range for this value. Either side may be wrong, as where one determinant describes a species badly. In the reference determinant of CCSD(T), CoH is a mixture of spins (⟨S²⟩ is 2.36, against 2.00 for a pure triplet), which makes CCSD(T) and B2GP-PLYP-D3(BJ) less sure. Its own record has more doubts.", "ωB97M-V": 10.08, "PBE0-D3(BJ)": 10.12, "r²SCAN-D4": 10.59, "B2GP-PLYP-D3(BJ)": 9.26, "CCSD(T)": 10.1}, {"member": "e⁻ + RhH → Rh⁺ + H + 2 e⁻", "note": "One determinant may give only part of the spin–orbit lowering of the free Rh⁺, so thresholds that produce it may be too high.", "ωB97M-V": 10.09, "PBE0-D3(BJ)": 10.33, "r²SCAN-D4": 10.65, "B2GP-PLYP-D3(BJ)": 10.16, "CCSD(T)": 10.32}, {"member": "e⁻ + IrH → Ir⁺ + H + 2 e⁻", "note": "The methods disagree on the spin of Ir⁺: the triplet is lower in ωB97M-V, by up to 0.13 eV. The relaxed Ir⁺ is taken as the quintet in every method. The spin–orbit shift, which is only rough for a transition metal's ions, is 0.15 eV for this value.", "ωB97M-V": 11.89, "PBE0-D3(BJ)": 11.82, "r²SCAN-D4": 11.97, "B2GP-PLYP-D3(BJ)": 11.76, "CCSD(T)": 11.73}, {"member": "e⁻ + NiH → Ni⁺ + H + 2 e⁻", "note": "The double hybrid lies 0.88 eV outside the other functionals' range for this value. Either side may be wrong, as where one determinant describes a species badly. In the reference determinant of B2GP-PLYP-D3(BJ), NiH is a mixture of spins (⟨S²⟩ is 1.41, against 0.75 for a pure doublet), which makes B2GP-PLYP-D3(BJ) less sure.", "ωB97M-V": 10.47, "PBE0-D3(BJ)": 10.51, "r²SCAN-D4": 11.08, "B2GP-PLYP-D3(BJ)": 9.59, "CCSD(T)": 10.47}, {"member": "e⁻ + PdH → Pd⁺ + H + 2 e⁻", "note": "The spin–orbit shift, which is only rough for a transition metal's ions, is 0.13 eV for this value.", "ωB97M-V": 10.42, "PBE0-D3(BJ)": 10.59, "r²SCAN-D4": 10.96, "B2GP-PLYP-D3(BJ)": 10.46, "CCSD(T)": 10.57}, {"member": "e⁻ + PtH → Pt⁺ + H + 2 e⁻", "ωB97M-V": 12.09, "PBE0-D3(BJ)": 12.37, "r²SCAN-D4": 12.72, "B2GP-PLYP-D3(BJ)": 12.3, "CCSD(T)": 12.34}, {"member": "e⁻ + CuH → Cu⁺ + H + 2 e⁻", "ωB97M-V": 10.46, "PBE0-D3(BJ)": 10.54, "r²SCAN-D4": 11.07, "B2GP-PLYP-D3(BJ)": 10.42, "CCSD(T)": 10.48}, {"member": "e⁻ + AgH → Ag⁺ + H + 2 e⁻", "ωB97M-V": 9.64, "PBE0-D3(BJ)": 9.8, "r²SCAN-D4": 10.12, "B2GP-PLYP-D3(BJ)": 9.71, "CCSD(T)": 9.85}, {"member": "e⁻ + AuH → Au⁺ + H + 2 e⁻", "note": "ωB97M-V is 0.40 eV from CCSD(T) for this value, so the main value is unsure.", "ωB97M-V": 11.86, "PBE0-D3(BJ)": 12.22, "r²SCAN-D4": 12.82, "B2GP-PLYP-D3(BJ)": 12.18, "CCSD(T)": 12.26}, {"member": "e⁻ + ZnH → Zn⁺ + H + 2 e⁻", "ωB97M-V": 10.33, "PBE0-D3(BJ)": 10.21, "r²SCAN-D4": 10.52, "B2GP-PLYP-D3(BJ)": 10.1, "CCSD(T)": 10.22}, {"member": "e⁻ + CdH → Cd⁺ + H + 2 e⁻", "ωB97M-V": 9.62, "PBE0-D3(BJ)": 9.53, "r²SCAN-D4": 9.77, "B2GP-PLYP-D3(BJ)": 9.46, "CCSD(T)": 9.62}, {"member": "e⁻ + BH → B⁺ + H + 2 e⁻", "ωB97M-V": 11.79, "PBE0-D3(BJ)": 11.99, "r²SCAN-D4": 12.05, "B2GP-PLYP-D3(BJ)": 11.86, "CCSD(T)": 11.73}, {"member": "e⁻ + AlH → Al⁺ + H + 2 e⁻", "ωB97M-V": 8.77, "PBE0-D3(BJ)": 8.97, "r²SCAN-D4": 9.06, "B2GP-PLYP-D3(BJ)": 8.84, "CCSD(T)": 9.02}, {"member": "e⁻ + GaH → Ga⁺ + H + 2 e⁻", "ωB97M-V": 8.71, "PBE0-D3(BJ)": 8.72, "r²SCAN-D4": 8.9, "B2GP-PLYP-D3(BJ)": 8.66, "CCSD(T)": 8.78}, {"member": "e⁻ + InH → In⁺ + H + 2 e⁻", "ωB97M-V": 8.24, "PBE0-D3(BJ)": 8.19, "r²SCAN-D4": 8.33, "B2GP-PLYP-D3(BJ)": 8.1, "CCSD(T)": 8.21}, {"member": "e⁻ + CH → C⁺ + H + 2 e⁻", "ωB97M-V": 14.76, "PBE0-D3(BJ)": 14.92, "r²SCAN-D4": 15.0, "B2GP-PLYP-D3(BJ)": 14.68, "CCSD(T)": 14.62}, {"member": "e⁻ + SiH → Si⁺ + H + 2 e⁻", "ωB97M-V": 10.99, "PBE0-D3(BJ)": 11.17, "r²SCAN-D4": 11.3, "B2GP-PLYP-D3(BJ)": 10.99, "CCSD(T)": 11.16}, {"member": "e⁻ + GeH → Ge⁺ + H + 2 e⁻", "ωB97M-V": 10.46, "PBE0-D3(BJ)": 10.56, "r²SCAN-D4": 10.76, "B2GP-PLYP-D3(BJ)": 10.45, "CCSD(T)": 10.59}, {"member": "e⁻ + SnH → Sn⁺ + H + 2 e⁻", "ωB97M-V": 9.59, "PBE0-D3(BJ)": 9.62, "r²SCAN-D4": 9.78, "B2GP-PLYP-D3(BJ)": 9.51, "CCSD(T)": 9.65}, {"member": "e⁻ + PbH → Pb⁺ + H + 2 e⁻", "ωB97M-V": 8.9, "PBE0-D3(BJ)": 8.93, "r²SCAN-D4": 9.05, "B2GP-PLYP-D3(BJ)": 8.81, "CCSD(T)": 8.92}, {"member": "e⁻ + NH → N⁺ + H + 2 e⁻", "ωB97M-V": 17.98, "PBE0-D3(BJ)": 18.16, "r²SCAN-D4": 18.22, "B2GP-PLYP-D3(BJ)": 17.85, "CCSD(T)": 17.83}, {"member": "e⁻ + PH → P⁺ + H + 2 e⁻", "ωB97M-V": 13.35, "PBE0-D3(BJ)": 13.57, "r²SCAN-D4": 13.72, "B2GP-PLYP-D3(BJ)": 13.33, "CCSD(T)": 13.47}, {"member": "e⁻ + AsH → As⁺ + H + 2 e⁻", "note": "One determinant may give only part of the spin–orbit lowering of the free As⁺, so thresholds that produce it may be too high.", "ωB97M-V": 12.39, "PBE0-D3(BJ)": 12.56, "r²SCAN-D4": 12.8, "B2GP-PLYP-D3(BJ)": 12.36, "CCSD(T)": 12.48}, {"member": "e⁻ + SbH → Sb⁺ + H + 2 e⁻", "note": "One determinant may give only part of the spin–orbit lowering of the free Sb⁺, so thresholds that produce it may be too high.", "ωB97M-V": 11.1, "PBE0-D3(BJ)": 11.2, "r²SCAN-D4": 11.4, "B2GP-PLYP-D3(BJ)": 11.02, "CCSD(T)": 11.12}, {"member": "e⁻ + BiH → Bi⁺ + H + 2 e⁻", "note": "One determinant may give only part of the spin–orbit lowering of the free Bi⁺, so thresholds that produce it may be too high.", "ωB97M-V": 9.46, "PBE0-D3(BJ)": 9.54, "r²SCAN-D4": 9.7, "B2GP-PLYP-D3(BJ)": 9.35, "CCSD(T)": 9.42}, {"member": "e⁻ + OH → O⁺ + H + 2 e⁻", "ωB97M-V": 18.17, "PBE0-D3(BJ)": 18.14, "r²SCAN-D4": 18.12, "B2GP-PLYP-D3(BJ)": 17.92, "CCSD(T)": 17.85}, {"member": "e⁻ + SH → S⁺ + H + 2 e⁻", "ωB97M-V": 14.06, "PBE0-D3(BJ)": 14.0, "r²SCAN-D4": 14.05, "B2GP-PLYP-D3(BJ)": 13.79, "CCSD(T)": 13.84}, {"member": "e⁻ + SeH → Se⁺ + H + 2 e⁻", "ωB97M-V": 12.91, "PBE0-D3(BJ)": 12.9, "r²SCAN-D4": 13.04, "B2GP-PLYP-D3(BJ)": 12.74, "CCSD(T)": 12.76}, {"member": "e⁻ + TeH → Te⁺ + H + 2 e⁻", "ωB97M-V": 11.73, "PBE0-D3(BJ)": 11.7, "r²SCAN-D4": 11.78, "B2GP-PLYP-D3(BJ)": 11.53, "CCSD(T)": 11.55}, {"member": "e⁻ + HF → F⁺ + H + 2 e⁻", "ωB97M-V": 23.18, "PBE0-D3(BJ)": 23.06, "r²SCAN-D4": 23.21, "B2GP-PLYP-D3(BJ)": 23.05, "CCSD(T)": 23.13}, {"member": "e⁻ + HCl → Cl⁺ + H + 2 e⁻", "ωB97M-V": 17.38, "PBE0-D3(BJ)": 17.28, "r²SCAN-D4": 17.38, "B2GP-PLYP-D3(BJ)": 17.14, "CCSD(T)": 17.27}, {"member": "e⁻ + HBr → Br⁺ + H + 2 e⁻", "ωB97M-V": 15.33, "PBE0-D3(BJ)": 15.37, "r²SCAN-D4": 15.5, "B2GP-PLYP-D3(BJ)": 15.23, "CCSD(T)": 15.34}, {"member": "e⁻ + HI → I⁺ + H + 2 e⁻", "ωB97M-V": 13.25, "PBE0-D3(BJ)": 13.3, "r²SCAN-D4": 13.36, "B2GP-PLYP-D3(BJ)": 13.13, "CCSD(T)": 13.22}], "agreement": {"margin": 0.05, "all methods": {"on_each_member's_sign": {"agree": 56, "disagree": 0}, "on_each_pair's_order": {"agree": 1425, "disagree": 61, "too_close_to_tell": 54}}, "PBE0-D3(BJ) against ωB97M-V": {"on_each_member's_sign": {"agree": 56, "disagree": 0}, "on_each_pair's_order": {"agree": 1472, "disagree": 14, "too_close_to_tell": 54}, "mean_difference": 0.0287, "mean_absolute_difference_as_percent_of_the_mean_size": 1.2, "mean_absolute_difference_in_changes_between_members_as_percent_of_their_mean_size": 5.9}, "r²SCAN-D4 against ωB97M-V": {"on_each_member's_sign": {"agree": 56, "disagree": 0}, "on_each_pair's_order": {"agree": 1456, "disagree": 32, "too_close_to_tell": 52}, "mean_difference": 0.21, "mean_absolute_difference_as_percent_of_the_mean_size": 2.4, "mean_absolute_difference_in_changes_between_members_as_percent_of_their_mean_size": 9.8}, "B2GP-PLYP-D3(BJ) against ωB97M-V": {"on_each_member's_sign": {"agree": 56, "disagree": 0}, "on_each_pair's_order": {"agree": 1457, "disagree": 24, "too_close_to_tell": 59}, "mean_difference": -0.125, "mean_absolute_difference_as_percent_of_the_mean_size": 1.5, "mean_absolute_difference_in_changes_between_members_as_percent_of_their_mean_size": 6.6}, "CCSD(T) against ωB97M-V": {"on_each_member's_sign": {"agree": 56, "disagree": 0}, "on_each_pair's_order": {"agree": 1468, "disagree": 15, "too_close_to_tell": 57}, "mean_difference": -0.00107, "mean_absolute_difference_as_percent_of_the_mean_size": 1.1, "mean_absolute_difference_in_changes_between_members_as_percent_of_their_mean_size": 6.2}}}, {"quantity": "the threshold at 0 K of dissociative attachment, with the electron on what remains, in eV", "methods_and_checks": ["A threshold is the least energy that an electron has to bring for the parts at rest, with no barrier or resonance calculated, and a negative one means that the step gives out energy. Single points in PySCF, in a triple-zeta basis with diffuse functions (quadruple zeta for CCSD(T)), on ωB97X-D3(BJ) structures, with a shared spin–orbit shift and, unless the value is vertical, zero-point energy. A member may never have been made. Each ion has the lowest form that any start reached. Other isomers weren't searched for, and may lie lower. Thresholds of attachment aren't checked against measurements."], "members": [{"member": "e⁻ + LiH → Li⁻ + H", "ωB97M-V": 2.03, "PBE0-D3(BJ)": 1.67, "r²SCAN-D4": 1.84, "B2GP-PLYP-D3(BJ)": 1.83, "CCSD(T)": 1.78}, {"member": "e⁻ + LaH → La⁻ + H", "note": "In ωB97M-V, LaH is a mixture of spins (⟨S²⟩ is 0.30, against 0.00 for a pure singlet), and no energy is corrected for that. One determinant may give only part of the spin–orbit lowering of the free La⁻, so thresholds that produce it may be too high.", "ωB97M-V": 2.48, "PBE0-D3(BJ)": 2.2, "r²SCAN-D4": 2.22, "B2GP-PLYP-D3(BJ)": 2.3, "CCSD(T)": 2.22}, {"member": "e⁻ + TiH → Ti⁻ + H", "ωB97M-V": 2.21, "PBE0-D3(BJ)": 2.17, "r²SCAN-D4": 2.16, "B2GP-PLYP-D3(BJ)": 2.21, "CCSD(T)": 2.2}, {"member": "e⁻ + ZrH → Zr⁻ + H", "note": "The doublet of ZrH lies too close to its quartet to be sure of its spin. One determinant may give only part of the spin–orbit lowering of the free Zr⁻, so thresholds that produce it may be too high.", "ωB97M-V": 2.21, "PBE0-D3(BJ)": 2.21, "r²SCAN-D4": 2.22, "B2GP-PLYP-D3(BJ)": 2.19, "CCSD(T)": 2.04}, {"member": "e⁻ + VH → V⁻ + H", "ωB97M-V": 2.04, "PBE0-D3(BJ)": 2.04, "r²SCAN-D4": 2.15, "B2GP-PLYP-D3(BJ)": 1.96, "CCSD(T)": 1.98}, {"member": "e⁻ + NbH → Nb⁻ + H", "note": "One determinant may give only part of the spin–orbit lowering of the free Nb⁻, so thresholds that produce it may be too high.", "ωB97M-V": 1.96, "PBE0-D3(BJ)": 2.06, "r²SCAN-D4": 2.13, "B2GP-PLYP-D3(BJ)": 1.98, "CCSD(T)": 1.84}, {"member": "e⁻ + TaH → Ta⁻ + H", "note": "The methods disagree on the spin of TaH: the quintet is lower in PBE0-D3(BJ) and r²SCAN-D4, by up to 0.21 eV. The relaxed TaH is taken as the triplet in every method. The spin–orbit shift, which is only rough for a transition metal's ions, is 0.26 eV for this value. Its own record has more doubts.", "ωB97M-V": 2.55, "PBE0-D3(BJ)": 2.18, "r²SCAN-D4": 2.39, "B2GP-PLYP-D3(BJ)": 2.48, "CCSD(T)": 2.38}, {"member": "e⁻ + CrH → Cr⁻ + H", "ωB97M-V": 1.69, "PBE0-D3(BJ)": 1.75, "r²SCAN-D4": 1.82, "B2GP-PLYP-D3(BJ)": 1.66, "CCSD(T)": 1.59}, {"member": "e⁻ + MoH → Mo⁻ + H", "ωB97M-V": 1.75, "PBE0-D3(BJ)": 1.91, "r²SCAN-D4": 1.98, "B2GP-PLYP-D3(BJ)": 1.75, "CCSD(T)": 1.62}, {"member": "e⁻ + WH → W⁻ + H", "ωB97M-V": 1.81, "PBE0-D3(BJ)": 1.99, "r²SCAN-D4": 2.11, "B2GP-PLYP-D3(BJ)": 1.84, "CCSD(T)": 1.71}, {"member": "e⁻ + FeH → Fe⁻ + H", "note": "In the reference determinant of CCSD(T), FeH is a mixture of spins (⟨S²⟩ is 4.38, against 3.75 for a pure quartet), which makes CCSD(T) and B2GP-PLYP-D3(BJ) less sure.", "ωB97M-V": 1.95, "PBE0-D3(BJ)": 1.78, "r²SCAN-D4": 1.84, "B2GP-PLYP-D3(BJ)": 1.45, "CCSD(T)": 1.85}, {"member": "e⁻ + RuH → Ru⁻ + H", "note": "One determinant may give only part of the spin–orbit lowering of the free Ru⁻, so thresholds that produce it may be too high.", "ωB97M-V": 1.79, "PBE0-D3(BJ)": 1.78, "r²SCAN-D4": 1.86, "B2GP-PLYP-D3(BJ)": 1.67, "CCSD(T)": 1.6}, {"member": "e⁻ + OsH → Os⁻ + H", "ωB97M-V": 1.84, "PBE0-D3(BJ)": 1.61, "r²SCAN-D4": 1.6, "B2GP-PLYP-D3(BJ)": 1.62, "CCSD(T)": 1.58}, {"member": "e⁻ + CoH → Co⁻ + H", "note": "The double hybrid lies 0.65 eV outside the other functionals' range for this value. Either side may be wrong, as where one determinant describes a species badly. In the reference determinant of CCSD(T), CoH is a mixture of spins (⟨S²⟩ is 2.36, against 2.00 for a pure triplet), which makes CCSD(T) and B2GP-PLYP-D3(BJ) less sure. Its own record has more doubts.", "ωB97M-V": 1.83, "PBE0-D3(BJ)": 1.63, "r²SCAN-D4": 1.7, "B2GP-PLYP-D3(BJ)": 0.98, "CCSD(T)": 1.64}, {"member": "e⁻ + RhH → Rh⁻ + H", "note": "One determinant may give only part of the spin–orbit lowering of the free Rh⁻, so thresholds that produce it may be too high.", "ωB97M-V": 1.98, "PBE0-D3(BJ)": 1.89, "r²SCAN-D4": 1.94, "B2GP-PLYP-D3(BJ)": 1.79, "CCSD(T)": 1.75}, {"member": "e⁻ + IrH → Ir⁻ + H", "ωB97M-V": 1.63, "PBE0-D3(BJ)": 1.55, "r²SCAN-D4": 1.54, "B2GP-PLYP-D3(BJ)": 1.45, "CCSD(T)": 1.4}, {"member": "e⁻ + NiH → Ni⁻ + H", "note": "The double hybrid lies 0.73 eV outside the other functionals' range for this value. Either side may be wrong, as where one determinant describes a species badly. In the reference determinant of B2GP-PLYP-D3(BJ), NiH is a mixture of spins (⟨S²⟩ is 1.41, against 0.75 for a pure doublet), which makes B2GP-PLYP-D3(BJ) less sure.", "ωB97M-V": 1.91, "PBE0-D3(BJ)": 1.68, "r²SCAN-D4": 1.82, "B2GP-PLYP-D3(BJ)": 0.94, "CCSD(T)": 1.7}, {"member": "e⁻ + PdH → Pd⁻ + H", "ωB97M-V": 1.94, "PBE0-D3(BJ)": 1.73, "r²SCAN-D4": 1.86, "B2GP-PLYP-D3(BJ)": 1.69, "CCSD(T)": 1.79}, {"member": "e⁻ + PtH → Pt⁻ + H", "ωB97M-V": 1.69, "PBE0-D3(BJ)": 1.49, "r²SCAN-D4": 1.45, "B2GP-PLYP-D3(BJ)": 1.4, "CCSD(T)": 1.35}, {"member": "e⁻ + CuH → Cu⁻ + H", "ωB97M-V": 1.67, "PBE0-D3(BJ)": 1.46, "r²SCAN-D4": 1.55, "B2GP-PLYP-D3(BJ)": 1.53, "CCSD(T)": 1.51}, {"member": "e⁻ + AgH → Ag⁻ + H", "ωB97M-V": 1.28, "PBE0-D3(BJ)": 1.05, "r²SCAN-D4": 1.11, "B2GP-PLYP-D3(BJ)": 1.0, "CCSD(T)": 1.01}, {"member": "e⁻ + AuH → Au⁻ + H", "ωB97M-V": 1.08, "PBE0-D3(BJ)": 0.89, "r²SCAN-D4": 0.96, "B2GP-PLYP-D3(BJ)": 0.81, "CCSD(T)": 0.82}, {"member": "e⁻ + BH → B⁻ + H", "ωB97M-V": 3.22, "PBE0-D3(BJ)": 2.88, "r²SCAN-D4": 2.72, "B2GP-PLYP-D3(BJ)": 3.18, "CCSD(T)": 3.24}, {"member": "e⁻ + AlH → Al⁻ + H", "ωB97M-V": 2.8, "PBE0-D3(BJ)": 2.38, "r²SCAN-D4": 2.32, "B2GP-PLYP-D3(BJ)": 2.66, "CCSD(T)": 2.62}, {"member": "e⁻ + GaH → Ga⁻ + H", "note": "One determinant may give only part of the spin–orbit lowering of the free Ga⁻, so thresholds that produce it may be too high.", "ωB97M-V": 2.62, "PBE0-D3(BJ)": 2.35, "r²SCAN-D4": 2.32, "B2GP-PLYP-D3(BJ)": 2.54, "CCSD(T)": 2.55}, {"member": "e⁻ + InH → In⁻ + H", "note": "One determinant may give only part of the spin–orbit lowering of the free In⁻, so thresholds that produce it may be too high.", "ωB97M-V": 2.24, "PBE0-D3(BJ)": 1.99, "r²SCAN-D4": 1.97, "B2GP-PLYP-D3(BJ)": 2.14, "CCSD(T)": 2.16}, {"member": "e⁻ + CH → C⁻ + H", "ωB97M-V": 2.13, "PBE0-D3(BJ)": 2.0, "r²SCAN-D4": 1.85, "B2GP-PLYP-D3(BJ)": 2.18, "CCSD(T)": 2.18}, {"member": "e⁻ + SiH → Si⁻ + H", "ωB97M-V": 1.82, "PBE0-D3(BJ)": 1.53, "r²SCAN-D4": 1.48, "B2GP-PLYP-D3(BJ)": 1.73, "CCSD(T)": 1.64}, {"member": "e⁻ + GeH → Ge⁻ + H", "ωB97M-V": 1.65, "PBE0-D3(BJ)": 1.42, "r²SCAN-D4": 1.37, "B2GP-PLYP-D3(BJ)": 1.58, "CCSD(T)": 1.52}, {"member": "e⁻ + SnH → Sn⁻ + H", "ωB97M-V": 1.44, "PBE0-D3(BJ)": 1.22, "r²SCAN-D4": 1.17, "B2GP-PLYP-D3(BJ)": 1.33, "CCSD(T)": 1.28}, {"member": "e⁻ + PbH → Pb⁻ + H", "ωB97M-V": 1.56, "PBE0-D3(BJ)": 1.35, "r²SCAN-D4": 1.28, "B2GP-PLYP-D3(BJ)": 1.43, "CCSD(T)": 1.4}, {"member": "e⁻ + PH → P⁻ + H", "ωB97M-V": 2.32, "PBE0-D3(BJ)": 2.29, "r²SCAN-D4": 2.34, "B2GP-PLYP-D3(BJ)": 2.33, "CCSD(T)": 2.31}, {"member": "e⁻ + AsH → As⁻ + H", "ωB97M-V": 1.98, "PBE0-D3(BJ)": 1.95, "r²SCAN-D4": 1.98, "B2GP-PLYP-D3(BJ)": 1.97, "CCSD(T)": 1.97}, {"member": "e⁻ + SbH → Sb⁻ + H", "ωB97M-V": 1.45, "PBE0-D3(BJ)": 1.41, "r²SCAN-D4": 1.45, "B2GP-PLYP-D3(BJ)": 1.44, "CCSD(T)": 1.43}, {"member": "e⁻ + BiH → Bi⁻ + H", "ωB97M-V": 1.1, "PBE0-D3(BJ)": 1.06, "r²SCAN-D4": 1.11, "B2GP-PLYP-D3(BJ)": 1.08, "CCSD(T)": 1.08}, {"member": "e⁻ + OH → O⁻ + H", "ωB97M-V": 2.92, "PBE0-D3(BJ)": 2.95, "r²SCAN-D4": 2.94, "B2GP-PLYP-D3(BJ)": 2.89, "CCSD(T)": 2.95}, {"member": "e⁻ + SH → S⁻ + H", "ωB97M-V": 1.55, "PBE0-D3(BJ)": 1.53, "r²SCAN-D4": 1.55, "B2GP-PLYP-D3(BJ)": 1.53, "CCSD(T)": 1.56}, {"member": "e⁻ + SeH → Se⁻ + H", "ωB97M-V": 1.21, "PBE0-D3(BJ)": 1.18, "r²SCAN-D4": 1.2, "B2GP-PLYP-D3(BJ)": 1.18, "CCSD(T)": 1.21}, {"member": "e⁻ + TeH → Te⁻ + H", "ωB97M-V": 0.83, "PBE0-D3(BJ)": 0.8, "r²SCAN-D4": 0.82, "B2GP-PLYP-D3(BJ)": 0.81, "CCSD(T)": 0.83}, {"member": "e⁻ + HF → F⁻ + H", "ωB97M-V": 2.41, "PBE0-D3(BJ)": 2.41, "r²SCAN-D4": 2.4, "B2GP-PLYP-D3(BJ)": 2.33, "CCSD(T)": 2.46}, {"member": "e⁻ + HCl → Cl⁻ + H", "ωB97M-V": 0.81, "PBE0-D3(BJ)": 0.78, "r²SCAN-D4": 0.78, "B2GP-PLYP-D3(BJ)": 0.75, "CCSD(T)": 0.84}, {"member": "e⁻ + HBr → Br⁻ + H", "ωB97M-V": 0.39, "PBE0-D3(BJ)": 0.36, "r²SCAN-D4": 0.36, "B2GP-PLYP-D3(BJ)": 0.32, "CCSD(T)": 0.41}, {"member": "e⁻ + HI → I⁻ + H", "ωB97M-V": 0.0, "PBE0-D3(BJ)": -0.03, "r²SCAN-D4": -0.03, "B2GP-PLYP-D3(BJ)": -0.05, "CCSD(T)": 0.02}], "agreement": {"margin": 0.05, "all methods": {"on_each_member's_sign": {"agree": 42, "disagree": 0, "too_close_to_tell": 1}, "on_each_pair's_order": {"agree": 718, "disagree": 97, "too_close_to_tell": 88}}, "PBE0-D3(BJ) against ωB97M-V": {"on_each_member's_sign": {"agree": 42, "disagree": 0, "too_close_to_tell": 1}, "on_each_pair's_order": {"agree": 790, "disagree": 35, "too_close_to_tell": 78}, "mean_difference": -0.122, "mean_absolute_difference_as_percent_of_the_mean_size": 8.1, "mean_absolute_difference_in_changes_between_members_as_percent_of_their_mean_size": 23.6}, "r²SCAN-D4 against ωB97M-V": {"on_each_member's_sign": {"agree": 42, "disagree": 0, "too_close_to_tell": 1}, "on_each_pair's_order": {"agree": 775, "disagree": 42, "too_close_to_tell": 86}, "mean_difference": -0.0963, "mean_absolute_difference_as_percent_of_the_mean_size": 8.1, "mean_absolute_difference_in_changes_between_members_as_percent_of_their_mean_size": 27.8}, "B2GP-PLYP-D3(BJ) against ωB97M-V": {"on_each_member's_sign": {"agree": 42, "disagree": 0, "too_close_to_tell": 1}, "on_each_pair's_order": {"agree": 782, "disagree": 46, "too_close_to_tell": 75}, "mean_difference": -0.137, "mean_absolute_difference_as_percent_of_the_mean_size": 7.9, "mean_absolute_difference_in_changes_between_members_as_percent_of_their_mean_size": 25.9}, "CCSD(T) against ωB97M-V": {"on_each_member's_sign": {"agree": 42, "disagree": 0, "too_close_to_tell": 1}, "on_each_pair's_order": {"agree": 821, "disagree": 11, "too_close_to_tell": 71}, "mean_difference": -0.11, "mean_absolute_difference_as_percent_of_the_mean_size": 6.7, "mean_absolute_difference_in_changes_between_members_as_percent_of_their_mean_size": 17.7}}}]}